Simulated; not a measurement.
{"formula": "Sr5As4", "space_group": "Cmce", "property": "orbital make-up of the electronic states", "method": {"name": "r²SCAN+rVV10, with Löwdin's projections of the states", "program": "our DFT code", "known_error": "In our tests on 61 crystals, our DFT code and VASP agreed within 0.05 eV on a centre and 1 point on a share nine times in ten, but another choice of orbitals often changes a share by 10 to 60% of itself, and typically moves a centre by 0.1 eV, or by 0.3 for an early metal's d and 0.7 for a metal's p."}, "notes": ["Our DFT code projects the states on free atoms' orbitals, made orthogonal by Löwdin's method, and our own script averages over energy, so counts and shares are approximate.", "A shell's centre is the mean energy of the middle 80% of its filled states, over all its element's atoms, and its marks are the means around their 10% and 90% points. Its count includes its share of the bonds, so a formally empty shell has one too.", "Energies are from the valence-band top, and states are counted down to −17 eV. A shell may have gaps between its marks, so its centre is a mean and needn't be a level. Weight in a distant band can pull a mark far out, and the centre too.", "The shares of the highest filled and the lowest empty state are means over any states that are degenerate with them. Those within 0.3 eV can differ, since a flatter band nearby can outweigh that state.", "The rest of the states lies in shells that aren't named, such as most elements' outer s, or in no orbital, as between the atoms. Most metals' empty p shells aren't projected on, so their neighbours' counts and shares take in part of that weight.", "The empty d shell of Sr is projected on for the shares, and not for the counts.", "The d shell of Sr is wide enough to take in part of the neighbours' states, so its weight in the filled states can be too high."], "caution": "The crystal's structure or ground state is in some doubt; see the notes after the results.", "structure": {"cell": {"a": 16.074, "b": 8.116, "c": 8.156}, "sites": [["Sr", "4a", 0, 0, 0], ["Sr", "16g", 0.1468, 0.1683, 0.3367], ["As", "8d", 0.1968, 0, 0], ["As", "8f", 0, 0.1105, 0.6103]], "relaxed_in": "r²SCAN+rVV10", "starting_structure": "a calculated one from the Open Quantum Materials Database"}, "values": {"filled_shells": {"As 4s": {"electrons_per_atom": 1.8, "centre_eV": -9.69, "lower_mark_eV": -11.7, "upper_mark_eV": -8.8}, "As 4p": {"electrons_per_atom": 4.7, "centre_eV": -1.65, "lower_mark_eV": -3.3, "upper_mark_eV": -0.6}}, "shares_within_0.3_eV_of_the_valence_band_top_percent": {"As 4p": 79, "Sr 4d": 16, "the rest": 4}, "shares_within_0.3_eV_of_the_conduction_band_bottom_percent": {"Sr 4d": 44, "As 4p": 39, "As 4s": 8, "the rest": 9}, "shares_of_the_highest_filled_state_percent": {"As 4p": 88, "Sr 4d": 5, "the rest": 7}, "shares_of_the_lowest_empty_state_percent": {"Sr 4d": 41, "As 4p": 37, "As 4s": 10, "the rest": 13}}, "ground_state": {"method": "r²SCAN+rVV10", "program": "our DFT code", "energy_above_hull_meV_per_atom": 0, "magnetic_order": "none"}, "notes_on_the_results": {"notes": ["The remaining notes are on the crystal's structure and ground state.", "At its size, the gap in r²SCAN+rVV10 is typically 20 to 40% too narrow, by our tests, and can be under half the real one."]}, "run_times": {"this_property": ["Our DFT code, r²SCAN+rVV10 single point with density of states, 2 runs (18 atoms, 4×4×4 k-mesh, 448-point k-mesh for the density of states): 57 to 66 s each on 16 vCPUs (AMD EPYC).", "Of these, the runs added for the analysis of the shells (methods run: r²SCAN+rVV10) used 18 vCPU-minutes.", "Of these, the runs added for the analysis of the band edges (methods run: r²SCAN+rVV10) used 15 vCPU-minutes.", "A calculation may also rest on runs that weren't added for it."]}}